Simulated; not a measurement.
{"formula": "WS2", "space_group": "P6_3/mmc", "property": "a dopant's or impurity's charge states, levels and formation energy", "of": {"defect": "interstitial Cr"}, "series": ["Guests between the atoms in WS2 (P6_3/mmc)", "Cr between the atoms in different crystals"], "results": {"r²SCAN+rVV10": {"method": {"name": "r²SCAN+rVV10 supercell at one k-point, searched from several starting structures in PBEsol, corrected for its size, and set against HSE06's band edges, with the energies of the states that are stable or nearly so from a larger supercell of 114 atoms at four k-points", "program": "VASP 6.6.1 for the supercells and the alignment of the band edges, and our DFT code for the host's permittivities, gap in HSE06 and competing phases, with our own scripts for the search, the relaxations and the size correction", "known_error": "As it's run here, against 10 measured levels of interstitials (all in Si or Ge), this method was 0.08 eV off on average, or 7% of the gap (18% at worst), where guessing mid-gap is 27% off. Any that it didn't find in the gap (2) count as at its edge. That passed our mark. The tests of the method as it's run here weren't blind: the calculation, and our rules for which values count, were refined after results on those cases had been seen, though nothing was fitted to them. Formation energies were checked only for 8 interstitial 3d metals in Si, and were 0.43 eV (16%) from measured ones on average, and mostly too low.", "formation_energies": "They are VASP's, all raised by 0.06 eV, which is our DFT code's difference from it on single points at a charge of +1, each with its own elements. That is because VASP's PAW files here are lighter."}, "values": {"host_band_gap_in_HSE06_eV": 1.58, "stable_charges": [1, 0], "further_charges_may_be_stable": true, "transition_levels": [{"charges": "+1/0", "above_valence_band_eV": null, "below_conduction_band_eV": null}], "formation_energy_with_fermi_level_at_valence_band_top_eV": {"+2": 1.47, "+1": 1.46, "0": null}, "formation_energy_with_fermi_level_in_mid_gap_eV": 2.25, "growth_for_these_energies": {"favours_the_defect": "most", "chemical_potentials_from_elements_at_0_K_eV": {"Cr": -0.61}, "in_equilibrium_with": ["elemental W", "solid Cr₂S₃ from the Materials Project"]}, "unpaired_electrons": {"+1": 5}}, "bader_charges": {"method": "Bader's partition of r²SCAN+rVV10's density in our DFT code, on VASP's structures and spins, in units of e. They are usually much smaller than formal charges.", "by_the_cell's_charge": {"+1": {"guest": 1.11, "nearest_neighbours": [{"element": "S", "count": 6, "mean_charge": -0.85, "in_the_perfect_crystal": -0.73}]}}}, "second_code": {"method": "Our DFT code repeated the stable states in r²SCAN+rVV10 as single points on VASP's structures and spins, with its own PAW files and its own energies of the elements. It then searched each for a lower electronic state, with the spin free and the atoms held. The structures, the band edges, any change in a larger supercell and any hydrogen-like estimate are taken from the first calculation, so those aren't checked.", "formation_energy_from_the_elements_in_mid_gap": {"VASP_eV": 1.59, "dft_eV": 1.64, "difference_as_percent": 3.5}, "search_by_charge": {"+1": "It found no state more than 0.05 eV lower."}}}, "HSE06": {"method": {"name": "HSE06 supercell at one k-point, with the atoms relaxed from where r²SCAN+rVV10 left them after a search in PBEsol, and corrected for its size, with r²SCAN+rVV10's changes of energy in a larger supercell of 114 atoms at four k-points", "program": "Our DFT code, after the semilocal runs in VASP 6.6.1, with our own scripts for the search, the relaxations and the size correction", "known_error": "As it's run here, against 9 measured levels of interstitials (all in Si or Ge), this method was 0.13 eV off on average, or 12% of the gap (28% at worst), where guessing mid-gap is 26% off. Any that it didn't find in the gap (2) count as at its edge. That missed our pass mark, since it lacked over a fifth of the levels. It gave no value for 1 more. The tests of the method as it's run here weren't blind: the calculation, and our rules for which values count, were refined after results on those cases had been seen, though nothing was fitted to them."}, "values": {"host_band_gap_eV": 1.59, "stable_charges": [2, 1, 0], "further_charges_may_be_stable": true, "transition_levels": [{"charges": "+2/+1", "above_valence_band_eV": 0.04, "below_conduction_band_eV": 1.55}, {"charges": "+1/0", "above_valence_band_eV": null, "below_conduction_band_eV": null}]}}, "DD-RSH-CAM": {"method": {"name": "DD-RSH-CAM supercell at one k-point, with the atoms relaxed from where r²SCAN+rVV10 left them after a search in PBEsol, and corrected for its size, with r²SCAN+rVV10's changes of energy in a larger supercell of 114 atoms at four k-points", "program": "Our DFT code, after the semilocal runs in VASP 6.6.1, with our own scripts for the search, the relaxations and the size correction", "known_error": "As it's run here, against 9 measured levels of interstitials (all in Si or Ge), this method was 0.23 eV off on average, or 20% of the gap (54% at worst), and mostly too high, where guessing mid-gap is 26% off. Any that it didn't find in the gap (2) count as at its edge. That missed our pass mark, since it lacked over a fifth of the levels. It gave no value for 1 more. The tests of the method as it's run here weren't blind: the calculation, and our rules for which values count, were refined after results on those cases had been seen, though nothing was fitted to them."}, "values": {"host_band_gap_eV": 1.62, "stable_charges": [2, 1, 0], "transition_levels": [{"charges": "+2/+1", "above_valence_band_eV": 0.25, "below_conduction_band_eV": 1.37}, {"charges": "+1/0", "above_valence_band_eV": 1.41, "below_conduction_band_eV": 0.2, "doubt": "One of its states may have a widely spread carrier, so it is less sure"}], "capture_of_a_carrier": {"check_of_the_relaxation_energy": {"method": "r²SCAN+rVV10 in VASP, on its own structures, corrected for each cell's size", "in_the_first_supercell_at_one_k_point_eV": 0.06, "in_114_atoms_with_four_k_points_eV": 0.03}, "charge_before": 2, "captures": "electron", "zero_phonon_line_eV": 1.37, "relaxation_energy_eV": 0.07, "mean_phonon_energy_meV": null, "huang_rhys_factor": null, "classical_barrier_to_nonradiative_capture_eV": null, "emission_peak_if_radiative_eV": 1.3, "emission_width_at_300_K_eV": 0.14}}}}, "agreement": "The functionals r²SCAN+rVV10, HSE06 and DD-RSH-CAM agree that this defect can turn positive (a donor level), but not on its charges: in r²SCAN+rVV10 it is stable at a charge of +1 and 0; in HSE06 and DD-RSH-CAM at +2, +1 and 0. A level counts here however deep it is, and needn't dope the crystal. Further charges may be stable in r²SCAN+rVV10 and HSE06. The one level that can be compared is (+2/+1): HSE06 and DD-RSH-CAM put it 3% and 15% of the way up their gaps, and differ by 12% of the gap. Levels that aren't settled in r²SCAN+rVV10 and HSE06 are left out of this comparison, and may differ more. These results aren't independent: the hybrids start from r²SCAN+rVV10's structures and spins, or from each other's, and try no other charge, and r²SCAN+rVV10 takes HSE06's band edges.", "formation_energy_from_the_elements_in_mid_gap": {"about": "The guest comes from its element at 0 K, and any atom that it replaces returns to its own, so no compound limits their chemical potentials. The Fermi level is in the middle of HSE06's gap, and each method has its own lowest charge there. The elements have r²SCAN's structures and magnetic orders in each method, but for weak moments and moves worth under 0.05 eV, and any change that r²SCAN found in a larger supercell is added in each. Unless it's noted otherwise, the r²SCAN and rev-vdW-DF2 values are VASP's, shifted by our DFT code's difference from it on single points in r²SCAN. The HSE06 value comes from the same code and supercells as its levels, with no dispersion forces. The rev-vdW-DF2 value comes from single points in VASP on r²SCAN's structures and spins, at each charge within 0.5 eV of the lowest in r²SCAN. HSE06's and rev-vdW-DF2's formation energies haven't been checked against measurements.", "r²SCAN+rVV10": {"program": "VASP, shifted towards our DFT code", "charge": 1, "energy_eV": 1.64}, "HSE06": {"no_value": "It isn't settled in this method."}, "rev-vdW-DF2": {"program": "VASP, shifted towards our DFT code", "charge": 1, "energy_eV": 2.26}, "agreement": {"on_the_sign": "they agree", "spread_eV": 0.62, "spread_as_percent_of_the_mean_size": 32}}, "explaining_quantities": {"about": "These are for the first supercell, and the charges that came out stable, except those whose energy is only an estimate. Each functional relaxes from the last one's structure, and stops once it's predicted to gain under 8 meV more (16 in r²SCAN, after its first step), so distances may be a few hundredths of an Å off its own minimum, or still the last one's. One k-point can split bonds that should be equal, by as much as 6% for a soft centre in a narrow gap, and so a splitting of that size doesn't show a real distortion. A guest's move off its site may be false too. Orbitals are Kohn–Sham ones at the supercell's one k-point, which misses the band edges, and count from that functional's own valence-band top with no correction for the cell's charge, so they aren't transition levels. The nearest atoms needn't all be bonded.", "host_band_edges_on_r²SCAN+rVV10's_structure_with_the_mean_potentials_aligned": {"r²SCAN+rVV10": {"valence_band_top_eV": 0.0, "conduction_band_bottom_eV": 1.15}, "HSE06": {"valence_band_top_eV": -0.25, "conduction_band_bottom_eV": 1.33}}, "host_static_permittivity_in_r²SCAN_principal_values": [5.4, 13.3, 13.3], "r²SCAN+rVV10": {"moments_and_shares": "within VASP's atomic spheres", "by_charge": {"+1": {"no_atom_moved_in_this_functional": true, "nearest_atoms_Å": {"S": [2.46, 2.46, 2.46, 2.46, 2.46, 2.46]}, "largest_move_of_a_host_atom_Å": 0.06, "the_cell's_moment_μB": 5, "moment_on_the_guest_μB": 3.65, "highest_filled_orbital": {"eV": 0.36, "percent_on_the_guest": 61}, "lowest_empty_orbital": {"eV": 1.33, "percent_on_the_guest": 3}}}}, "HSE06": {"moments_and_shares": "Hirshfeld's and Voronoi's, in our DFT code", "by_charge": {"+2": {"nearest_atoms_Å": {"S": [2.43, 2.43, 2.45, 2.45, 2.49, 2.49]}, "largest_move_of_a_host_atom_Å": 0.08, "the_cell's_moment_μB": 4, "moment_on_the_guest_μB": 3.55, "highest_filled_orbital": {"eV": -0.43, "percent_on_the_guest": 0}, "lowest_empty_orbital": {"eV": 0.85, "percent_on_the_guest": 52}}, "+1": {"nearest_atoms_Å": {"S": [2.48, 2.48, 2.48, 2.48, 2.48, 2.48]}, "largest_move_of_a_host_atom_Å": 0.08, "the_cell's_moment_μB": 5, "moment_on_the_guest_μB": 4.04, "highest_filled_orbital": {"eV": 0.16, "percent_on_the_guest": 55}, "lowest_empty_orbital": {"eV": 1.79, "percent_on_the_guest": 6}}}}, "DD-RSH-CAM": {"moments_and_shares": "Hirshfeld's and Voronoi's, in our DFT code", "by_charge": {"+2": {"nearest_atoms_Å": {"S": [2.44, 2.44, 2.45, 2.46, 2.49, 2.5]}, "largest_move_of_a_host_atom_Å": 0.09, "the_cell's_moment_μB": 4, "moment_on_the_guest_μB": 3.61, "highest_filled_orbital": {"eV": -0.41, "percent_on_the_guest": 0}, "lowest_empty_orbital": {"eV": 1.32, "percent_on_the_guest": 45}}, "+1": {"nearest_atoms_Å": {"S": [2.48, 2.48, 2.48, 2.48, 2.49, 2.49]}, "largest_move_of_a_host_atom_Å": 0.08, "the_cell's_moment_μB": 5, "moment_on_the_guest_μB": 4.12, "highest_filled_orbital": {"eV": -0.01, "percent_on_the_guest": 52}, "lowest_empty_orbital": {"eV": 1.83, "percent_on_the_guest": 6}}, "0": {"nearest_atoms_Å": {"S": [2.48, 2.48, 2.49, 2.49, 2.49, 2.49]}, "largest_move_of_a_host_atom_Å": 0.1, "the_cell's_moment_μB": 6, "moment_on_the_guest_μB": 4.16, "highest_filled_orbital": {"eV": 1.38, "percent_on_the_guest": 6}, "lowest_empty_orbital": {"eV": 1.95, "percent_on_the_guest": 2}}}}}, "structure": {"host": {"relaxed_in": "r²SCAN+rVV10", "relaxed_by": "our DFT code", "cell": {"a": 3.17, "c": 12.494}, "sites": [["W", "2c", "1/3", "2/3", 0.25], ["S", "4f", "1/3", "2/3", 0.6249]], "starting_structure": "a measured one from the Crystallography Open Database"}, "defect_in_r²SCAN+rVV10": {"supercell_vectors_Å": [[9.511, 0.0, 0.0], [4.756, 8.237, 0.0], [0.0, 0.0, 12.494]], "the_16_nearest_atoms_from_the_guest_by_charge_Å": {"+1": [["S", 0.01, -1.84, 1.63], ["S", -1.59, 0.94, 1.62], ["S", -1.6, -0.93, -1.63], ["S", 0.0, 1.85, -1.63], ["S", 1.6, 0.93, 1.62], ["S", 1.6, -0.93, -1.63], ["W", -1.59, -0.92, 3.18], ["W", 1.59, -0.92, 3.18], ["W", -1.59, 0.92, -3.18], ["W", 0.01, -1.84, -3.18], ["W", 0.0, 1.84, 3.18], ["W", 1.6, 0.92, -3.18], ["S", -3.17, -1.82, 1.61], ["S", 3.17, 1.83, -1.62], ["S", -3.17, 1.83, -1.62], ["S", 3.18, -1.82, 1.61]]}}}, "notes": {"on all the methods": ["Charges from +4 to −4 were calculated, in a supercell of 54 atoms whose images lie 9.5 Å apart. There, at one mean-value k-point, away from Γ, VASP relaxed 88 defect structures with PBEsol, and then, with r²SCAN+rVV10, the best at each charge that the defect held. A relaxation stops, often at its first step in the second functional, once it is predicted to gain under 4 meV more in the first or 8 meV in the second (16 after its first step), and that gain is counted. One that runs out of steps may have up to 50 meV left. The size correction (after Kumagai and Oba) uses a static permittivity of 5.4 to 13.3 by axis. That correction takes the crystal as uniform, and served for the search's comparisons of sites, structures and spins in PBEsol and r²SCAN+rVV10, and for relaxation energies. For the formation energies and levels it was then replaced, in each functional and supercell, by a like correction for a Gaussian charge in a stack of dielectric slabs, one for each layer, with 0.8 Å of vacuum between them and the same overall permittivities. That includes a dipole across the nearest gap between layers, whose size was matched to the far atoms' potentials. None of the tests against measurements used the slabs. Of the structures in PBEsol, 36 began from random places, at charges of +2, +1 and −1, and three of these came to no usable end. Where PBEsol left other forms near the best there, the lowest few were relaxed in r²SCAN+rVV10 too. Last, six in PBEsol began from the best structure of a nearby charge. That stage found no clearly lower state that is counted. Afterwards the best structure was relaxed again in r²SCAN+rVV10 with another net moment: 2 μB at −2 and 2 μB at −4. Such starting structures were picked by the spins that a hybrid or a second code had found in a first pass, by close d orbitals, or by the next charge's new spin. That gave a lower state, in the first supercell by 0.53 eV at −2 (from 0 to 2 μB). With 2 μB at −4 it came to no usable end.", "Only its likeliest places and some random ones were calculated, so a lower one may have been missed.", "A guest that takes a host atom's site, and leaves that atom between the others, can count as this defect too, but the search often misses such forms. The values aren't compared with those of the two as separate defects, which may cost less.", "Only the nearest neighbours are listed, so longer bonds may be left out.", "Every value leaves out spin–orbit coupling, which in r²SCAN+rVV10 narrows the host's gap by 0.05 eV (4%).", "The host was relaxed with its symmetry kept. On a coarser k-mesh that both codes took, VASP's gap with the supercell's PAW files differs from our DFT code's in HSE06 by +0.033 eV (+2.1%), and in DD-RSH-CAM by +0.042 eV (+2.6%). The conduction-band bottom is set by our DFT code's gap, so depths below it from VASP's cells would change by as much against VASP's own.", "DD-RSH-CAM's share of exact exchange comes from the electronic permittivity in r²SCAN, and wasn't made self-consistent. Fitted to the screening in the random-phase approximation on r²SCAN's bands, its inverse range is 1.40 Å⁻¹.", "The search can still miss a lower structure. In 91 settled defects of a random sample, twelve further random starting structures at each charge that they held lowered the least energy at some Fermi level by over 0.1 eV in 11, in r²SCAN's first supercell. The median of those falls was 0.4 eV (17% of the gap), and the largest 1.9 eV. Counting unstable charges too, 27 of 424 states fell by over 0.1 eV. This record's values include no such further random structures.", "To scale any error here, 0.1 eV is 6.3% of this crystal's gap in HSE06. The tests and other runs of ours that the methods' notes cite mostly used earlier builds of the programs."], "on r²SCAN+rVV10": ["Aligned by the mean electrostatic potential, HSE06's valence-band top lies 0.25 eV below r²SCAN+rVV10's, and its conduction-band bottom 0.19 eV above r²SCAN+rVV10's, whose gap is 1.15 eV with the supercell's settings. Unless it is said below, a deep level stays put while those edges move, so its depth changes by that edge's shift.", "With r²SCAN+rVV10, VASP also relaxed the states that are stable or nearly so in a larger supercell, of 114 atoms whose images lie 13.8 Å apart, and corrected them likewise. That changed their energies by +0.06 eV at +2, +0.02 eV at +1 and −0.11 eV at −1. In that cell they and the perfect crystal were last relaxed with four k-points in place of one, which by itself changed their energies by up to 0.02 eV. The results include those changes, while the structures are the first cell's. Any other charge takes the change of the nearest one that was repeated. Counting from the valence-band top, the first cell alone gave (+2/+1) at 0.02 eV; (+1/0) not settled.", "The level (+1/0) isn't given: a further electron may well be held like the one before it, but this method can't show how deeply. Whatever that state's energy, the charges +1 and −1 cross 1.55 eV above the valence-band top and 0.03 eV below the conduction-band bottom, so the donor level is at least that deep. It isn't known whether the defect can turn negative.", "At a charge of +1, with five unpaired electrons and 85% of the atoms' spin on one Cr, it has 6 S at 2.46 Å.", "From its element at 0 K, whatever else that would form, it costs 0.61 eV less.", "Each layer's mean position in its plane was held, since in a supercell one defect can make whole layers slide, as it couldn't in a large crystal. Where Cr has a partly filled d or f shell, its levels are less sure, since r²SCAN misplaces such a shell. At a charge of 0 a state with four unpaired electrons lay lowest in PBEsol, but had some of its charge in a band. So the one that was kept, with two unpaired electrons, may be an excited state, and that charge more stable than it seems.", "These further numbers aren't settled. By r²SCAN+rVV10's own states, at +4, +2, +1, 0, −1, −2, −3 and −4, (+1/0) lies 0.72 eV inside the conduction band.", "These numbers aren't settled, and are only for information. With the Fermi level at the valence-band top, the formation energy came out at 2.96 eV or less at a charge of 0, 6.86 eV at −2 and 8.99 eV at −3. A bound isn't a run's energy, but that of the next charge with a weakly bound carrier added.", "With the Fermi level at the valence-band top, the formation energy is 4.56 eV at a charge of −1 and 11.63 eV at −4. By these runs those charges are never stable, and in a larger cell the defect may not keep them.", "No formation energy is given at a charge of +4, where the spin that lay lowest in PBEsol had some of its charge in a band, so that the one that was kept may be an excited state.", "The chemical potentials rest on energies at 0 K in r²SCAN+rVV10, by our DFT code, of the elements, the host and any competing phases, each relaxed within its symmetry and searched for lower magnetic states in small cells. Those phases were picked from lists of known and predicted crystals by earlier calculations and learned potentials' estimates, so one may have been missed. Unmeasured cells that seem to be only the host with a little of the guest weren't counted."], "on HSE06": ["Our DFT code then relaxed the perfect cell and eleven of the defect's structures in HSE06, on the same lattice but without dispersion forces. The perfect cell's atoms moved by up to 0.01 Å, which gained 0.04 eV, and the defect's structures were given the same moves beforehand. The valence-band top and the gap of 1.59 eV are HSE06's by our DFT code for the crystal's own cell, whose atoms were relaxed likewise, but on a k-mesh and with its symmetry kept. That widened the gap by 0.01 eV.", "At each structure's end our DFT code searched for a lower electronic state, with the net spin free. The atoms were held in that search, so it can miss a state that is lower only once they have moved. At a charge of 0 the state that counts is that search's, with four unpaired electrons, and lies 1.03 eV below the state with two unpaired electrons from which the search began, which is part of its gain on relaxing. At a charge of −4 the state that counts is that search's, with opposed moments and no net spin, and lies 1.12 eV below the state with no net spin from which the search began, which is part of its gain on relaxing.", "With r²SCAN+rVV10, VASP also relaxed the states that are stable or nearly so in a larger supercell, of 114 atoms whose images lie 13.8 Å apart, and corrected them likewise. That changed their energies by +0.06 eV at +2, +0.02 eV at +1 and −0.11 eV at −1. In that cell they and the perfect crystal were last relaxed with four k-points in place of one, which by itself changed their energies by up to 0.02 eV. HSE06 wasn't run in that cell, and its energies at those charges are given the same changes. Any other charge takes the change of the nearest one that was repeated.", "As the Fermi level rises through the gap, the defect's charge goes from +2 to +1, then 0. (+2/+1) lies 0.04 eV above the valence-band top and 1.55 eV below the conduction-band bottom. (+1/0) isn't settled: at a charge of 0, a further electron may well be held like the one before it, but this method can't show by how much. It isn't known whether the defect can turn negative.", "Counting from the valence-band top, the study from r²SCAN+rVV10's energies, in HSE06's gap of 1.58 eV on r²SCAN's structure, has (+1/0) not settled.", "At a charge of +2, with four unpaired electrons and 88% of the atoms' spin on one Cr, it has 6 S at 2.43 to 2.49 Å. At a charge of +1, with five unpaired electrons and 81% of the atoms' spin on one Cr, it has 6 S at 2.48 Å.", "In HSE06 some of the charge is in a band at a charge of +4, so that state is left out.", "The defect's own relaxation in HSE06 gained 0.01 eV at +2, 0.01 eV at +1, 1.06 eV at 0, 0.09 eV at −1, 0.12 eV at −2, 0.24 eV at −3 and 1.15 eV at −4.", "Each layer's mean position in its plane was held, since in a supercell one defect can make whole layers slide, as it couldn't in a large crystal. Where Cr has a partly filled d or f shell, its levels are less sure, since its starting structures and spins come from semilocal functionals, and a hybrid too can misplace such a shell. That near the valence-band top, and at so high a charge, (+2/+1) may not lie in the gap at all, given the error of the correction for the cell's size.", "These further numbers aren't settled. Another state at a charge of 0 isn't counted, since a carrier has a wide orbital, which in so small a cell gains too much by exchange with itself. If it is counted, then by HSE06's own states, at +4, +2, +1, 0, −1, −2, −3 and −4, (+1/0) lies 0.17 eV below the conduction-band bottom. The energy of so spread an electron depends on the cell. At its one k-point, the perfect crystal's lowest empty level lies 0.40 eV above the conduction-band bottom, and the electron gains up to 0.13 eV by exchange with itself."], "on DD-RSH-CAM": ["Our DFT code then relaxed the perfect cell and eleven of the defect's structures in DD-RSH-CAM, on the same lattice but without dispersion forces. The perfect cell's atoms moved by up to 0.01 Å, which gained 0.03 eV, and the defect's structures were given the same moves beforehand. The valence-band top and the gap of 1.62 eV are DD-RSH-CAM's by our DFT code for the crystal's own cell, whose atoms were relaxed likewise, but on a k-mesh and with its symmetry kept. That widened the gap by 0.01 eV. DD-RSH-CAM's share of exact exchange falls from 100% at short range to 9% at long range, which is the inverse of the crystal's electronic permittivity, and is half way between at 0.3 Å. Where a band edge is made of d levels whose shell isn't full, DD-RSH-CAM's gap can be far too wide: by 1 to 3 eV in the monoxides from MnO to NiO (Liu et al., 2020, J. Phys.: Condens. Matter 32, 015502). In our tests it is 0.7 eV too wide in TiO₂, whose shell is empty, and in LiCoO₂, whose cobalt has no moment, it is 6.5 eV where HSE06 gives 4.2.", "A carrier is widely spread in the hybrid. Such an electron's level is less sure, and for interstitial 3d metals in Si has come out too shallow.", "At each structure's end our DFT code searched for a lower electronic state, with the net spin free. The atoms were held in that search, so it can miss a state that is lower only once they have moved. At a charge of 0 the state that counts is that search's, with six unpaired electrons, and lies 0.13 eV below the state with four unpaired electrons from which the search began, which is part of its gain on relaxing. At a charge of −4 the state that counts is that search's, with opposed moments and no net spin, and lies 2.13 eV below the state with no net spin from which the search began, which is part of its gain on relaxing.", "With r²SCAN+rVV10, VASP also relaxed the states that are stable or nearly so in a larger supercell, of 114 atoms whose images lie 13.8 Å apart, and corrected them likewise. That changed their energies by +0.06 eV at +2, +0.02 eV at +1 and −0.11 eV at −1. In that cell they and the perfect crystal were last relaxed with four k-points in place of one, which by itself changed their energies by up to 0.02 eV. DD-RSH-CAM wasn't run in that cell, and its energies at those charges are given the same changes. Any other charge takes the change of the nearest one that was repeated.", "As the Fermi level rises through the gap, the defect's charge goes from +2 to +1, then 0. (+2/+1) lies 0.25 eV above the valence-band top and 1.37 eV below the conduction-band bottom. (+1/0) lies 1.41 eV above the valence-band top and 0.20 eV below the conduction-band bottom. No negative state was found to be stable in the gap (though the crossing (0/−1) lies only 0.48 eV inside the conduction band).", "Counting from the valence-band top, the study from r²SCAN+rVV10's energies, in HSE06's gap of 1.6 eV, has (+1/0) not settled.", "At a charge of +2, with four unpaired electrons and 90% of the atoms' spin on one Cr, it has 6 S at 2.44 to 2.50 Å. At a charge of +1, with five unpaired electrons and 82% of the atoms' spin on one Cr, it has 6 S at 2.48 Å. At a charge of 0, with six unpaired electrons and 69% of the atoms' spin on one Cr, it has 6 S at 2.49 Å.", "In DD-RSH-CAM some of the charge is in a band at a charge of +4, so that state is left out.", "The defect's own relaxation in DD-RSH-CAM gained 0.03 eV at +2, 0.02 eV at +1, 0.17 eV at 0, 0.16 eV at −1, 0.21 eV at −2, 0.39 eV at −3 and 2.16 eV at −4. At a charge of 0 a carrier has a wide orbital, which in so small a cell gains up to 0.18 eV too much by exchange with itself, so it may be bound that much less.", "At a charge of +2 the defect can capture an electron from the conduction-band bottom, which frees 1.37 eV. The atoms then move, by 1.6 amu^½ Å in mass-weighted distance, and give 0.07 eV to phonons, so the emission peaks at 1.30 eV. They relax too little within the cell for the phonons' energy to be told from noise, but by a classical estimate the band is 0.14 eV wide at half its height at 300 K. As it came, that energy is 29 meV, for a Huang–Rhys factor of 2.4, which is only for information. The two states' parabolas cross 6.0 eV up, which is the classical barrier to capture without light. Any error in DD-RSH-CAM's gap passes into these energies. This isn't the light of a transition within Cr's own d or f shells, which wasn't calculated. With so little relaxation the barrier can't be told from noise either. This hybrid's light, as it's calculated here, wasn't checked against measurement.", "Each layer's mean position in its plane was held, since in a supercell one defect can make whole layers slide, as it couldn't in a large crystal. Where Cr has a partly filled d or f shell, its levels are less sure, since its starting structures and spins come from semilocal functionals, and a hybrid too can misplace such a shell. That near the valence-band top, and at so high a charge, (+2/+1) may not lie in the gap at all, given the error of the correction for the cell's size."]}, "run_times": ["HSE06 single point, with a search for lower states, in our DFT code (54 atoms): 16 s on one H200.", "HSE06 relaxation, with a search for lower states, in our DFT code (54 atoms): 12 s on one H200.", "HSE06 band edges of the host in our DFT code, 2 runs (6 atoms): 7 to 10 s each on 16 vCPUs (AMD EPYC, Intel Xeon).", "HSE06 relaxation of the host's own cell in our DFT code (6 atoms): 15 s on 8 vCPUs (AMD EPYC).", "HSE06 relaxation, with a search for lower states, in our DFT code, 11 runs (55 atoms): 621 to 4,113 s each on 8 vCPUs (AMD EPYC, Intel Xeon).", "DD-RSH-CAM single point, with a search for lower states, in our DFT code (54 atoms): 24 s on one H200.", "DD-RSH-CAM relaxation, with a search for lower states, in our DFT code (54 atoms): 16 s on one H200.", "DD-RSH-CAM band edges of the host in our DFT code, 2 runs (6 atoms): 7 to 14 s each on 16 vCPUs (AMD EPYC, Intel Xeon).", "DD-RSH-CAM relaxation of the host's own cell in our DFT code (6 atoms): 13 s on 8 vCPUs (AMD EPYC).", "DD-RSH-CAM relaxation, with a search for lower states, in our DFT code, 11 runs (55 atoms): 695 to 5,908 s each on 8 vCPUs (AMD EPYC, Intel Xeon).", "DD-RSH-CAM single point, with a search for lower states, in our DFT code (55 atoms): 555 s on 8 vCPUs (Intel Xeon).", "HSE06 single point of a reference in our DFT code (2 atoms): 29 s on 8 vCPUs (AMD EPYC).", "r²SCAN+rVV10 single point, with a search for lower states, in our DFT code, 2 runs (54 to 55 atoms): 65 to 213 s each on 8 vCPUs (Intel Xeon).", "r²SCAN+rVV10 single point of a reference in our DFT code (2 atoms): 6 s on 8 vCPUs (AMD EPYC)."]}